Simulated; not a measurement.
{"fragment": "SiH3Cl", "formula": "SiH3Cl", "covered_by": "O*, 13 in the cell, or 13.4 a nm²", "face": "CsCl-type RuSi(110)", "about": "Part of a network of reactions for the thermal atomic layer deposition of RuSi on itself. The slab was cut from the crystal at rev-vdW-DF2's lattice (a = 2.931 Å), and is 6.3 Å thick, with its lowest 50% of atoms held and Ru and Si outermost. In rev-vdW-DF2 it had the lowest surface energy of 8 endings of 5 low-index faces that aren't polar, each in its smallest cell, at chemical potentials midway between those of the film's equilibria with its two neighbouring solids. In rev-vdW-DF2's tests of this slab with Cl, CO and an adatom, a finer k-mesh than the energies' moved an energy of adsorption by up to 0.03 eV (1.5%), a wider cell (where the site was the same) by 0.02 eV (1.1%), and more held layers by 0.04 eV (2.2%), where the percentages are of those energies' mean size. The film is taken to be this form of the crystal, though it may grow in another, or be amorphous.", "method": "Plane-wave PAW DFT in our DFT code. rev-vdW-DF2 made the structures and vibrations, from starts that learned potentials proposed, and r²SCAN+rVV10, optB88-vdW and RPBE are single points on those structures. optB88-vdW is close kin to rev-vdW-DF2, so their agreement shows little. RPBE has no dispersion, so it binds large fragments too weakly, to the slab and to each other. A star marks what is adsorbed. Energies are electronic, with no zero-point energy unless they say so. PET-MAD ran with D3 dispersion. The slab is Ru32Si32, with its lowest 32 atoms held, in a cell of 0.97 nm² by 25 Å, with a dipole correction. Its k-mesh is 2×2 shifted for structures and 3×3 for energies, which are extrapolated from a Gaussian smearing of 0.2 eV. Each energy had a search for lower electronic states. rev-vdW-DF2's also tested for a magnet, and the other methods have spin only where it found one. In a bond or a structure the slab's atoms are marked (s) and the layer's (l), and z is from the slab's highest atom under the layer alone. Atoms count as bonded within 1.22 times the sum of their covalent radii plus 0.1 Å, and hollows of different stacking aren't told apart. Wavenumbers are with the slab held still, so by the reduced mass the stretch of a bond to one of its atoms is too low, by up to about half where that atom is much the lighter. The layer is held still too, so the stretch of a heavy atom's bond to one of its light atoms can be several times too low. The layer's copies are spectators, and whatever the equation names is added to them. Every structure has that same count, which stay whole on the slab but are arranged anew, and its energy is taken against the layer alone, as its own search arranged it, which needn't be the lowest way. What is added can squeeze the spectators into the rest of a small cell, which can cost more than on a wide face at this coverage. Only a metal atom that is added, bare or in a complex, may bond to spectators, and not if one of its ligands is their like. Any other bond to one counts as another species, and so as another step. Whether such a layer would form, or last at a process's temperature, isn't tested here.", "the_layer_alone_in_rev-vdW-DF2": {"copies_by_their_bonds": {"O to 2 Ru and 1 Si": 5, "O to 2 Si": 5, "O to 1 Ru and 2 Si": 2, "O to 1 Ru and 1 Si": 1}, "copies_under_a_slab_atom": 1, "it_rebuilds_the_face": "It moves atoms of the slab by up to about 1.5 Å."}, "known_errors": ["Against 9 binding energies of H, O and small molecules on Ru, Rh and Ir, derived from measurements, the mean absolute error was 0.33 eV (29% of the mean size) in rev-vdW-DF2, 0.49 (43%) in r²SCAN+rVV10, 0.33 (29%) in optB88-vdW and 0.29 (25%) in RPBE. In rev-vdW-DF2, all of them were too strong. RPBE's error is mostly that of NH₃ and two alkanes, which it binds too weakly or not at all. In rev-vdW-DF2, 7 differences between them of over 0.2 eV (0.61 on average) were 25% off, and 100% had the right sign. So rev-vdW-DF2 missed our pass mark (0.2 eV and 25%, with differences under 50% off and 85% right in sign). Trends between faces are barely tested. No measured case had a halogen, a precursor or a large ligand, or was on Mo or a compound.", "That check is of clean faces. Among spectators only two values were checked, water's binding among O on Ru and CO's barrier to burning among O on Rh (with 0.44 of a layer, against the measured 0.5), and the mean absolute error was 0.18 eV (20% of the mean size) in rev-vdW-DF2, 0.33 (37%) in r²SCAN+rVV10, 0.18 (21%) in optB88-vdW and 0.27 (30%) in RPBE. These are too few for a pass.", "A lower arrangement may exist. A fragment that is no step's reactant has seldom had such a start.", "Of 161 random states and tops on covered faces, a search twice as long from another seed found one lower by over 0.1 eV for 29 (18%), by 1.12 eV at most, and only a higher one for 25. It found one for 1 of the 2 that had none.", "In 14 random cases with no spin in the narrower cells, VASP's r²SCAN+rVV10 gave the saddles' heights over their two ends within 0.008 eV of this program's on average (1.0% of their mean size), and 0.04 eV at worst."], "search": "The learned potential PET-MAD relaxed 112 starts, and then 192 changes to the lowest. The starts brought the free molecule down onto the layer or into a hole in it, or took its poses from the clean face, so a lower form may lie behind a barrier. Some were set aside, as it broke up (25 starts); it bonded to a spectator (12 starts); two spectators came within bonding distance (2 starts); one of the slab's atoms left its site (2 starts). Another learned potential relaxed the lowest again. DFT relaxed 5 of the proposed structures.", "reaction": "SiH3Cl(g) → SiH3Cl*", "its_energy_eV": {"covered": {"rev-vdW-DF2": -0.34, "r²SCAN+rVV10": -0.38, "optB88-vdW": -0.43, "RPBE": 0.16, "range": "0.59 eV, 180% of their mean size (0.09 eV without RPBE)", "signs": "differ, but only by RPBE's"}, "clean": {"rev-vdW-DF2": -1.68, "r²SCAN+rVV10": -1.9, "optB88-vdW": -1.5, "RPBE": -0.93}}, "rise_from_the_clean_face_eV": {"rev-vdW-DF2": 1.34, "r²SCAN+rVV10": 1.52, "optB88-vdW": 1.06, "RPBE": 1.09, "range": "0.46 eV, 37% of their mean size (0.46 eV without RPBE)", "signs": "agree"}, "in_rev-vdW-DF2": {"bonded": "no bond to the slab", "bonded_on_the_clean_face": "Si to 2 Ru; H to 1 Ru (×2)", "bonds_to_the_slab_Å": "none, and the nearest contact is 3.25 Å", "own_bonds_Å": {"Si1–H2": 1.49, "Si1–H3": 1.49, "Si1–H4": 1.48, "Si1–Cl5": 2.08}, "bader_charge_e": 0.03, "bader_charges_e": {"Si1": 2.69, "H2": -0.64, "H3": -0.64, "H4": -0.64, "Cl5": -0.74}, "work_function_eV": {"the_layer_alone": 5.52, "with_it": 5.33}, "wavenumbers_cm-1": "26 40 55 68 80 151 504 633 641 906 924 927 2185 2200 2217", "to_the_nearest_spectators_Å": ["H4–O(l) 2.85", "Cl5–O(l) 3.26", "Cl5–O(l) 3.29"], "structure_Å": "Si1 0.00 0.00 3.10; H2 1.07 -1.02 2.97; H3 0.10 0.72 4.40; H4 0.01 0.96 1.97; Cl5 -1.84 -0.99 3.08; O(l) -0.85 2.23 -0.43; O(l) -2.19 -0.38 -0.10; O(l) -4.53 -0.66 1.23"}, "notes": ["SiH3Cl* is bound differently on the clean face (Si to 2 Ru; H to 1 Ru (×2)), so the two faces' values are of unlike states."], "doubts": ["Some of these results are doubtful; see the notes after them."], "notes_on_the_results": {"doubts": ["SiH3Cl*, with the layer, moves an atom of the slab by about 2.08 Å, so it doesn't simply lie on the face as that was cut.", "On PET-MAD 37 of 112 starts of SiH3Cl* broke up, so it may split where it reaches the slab, as most of those starts put it in a ready hole in the layer. Its state is only the lowest that stayed whole.", "In rev-vdW-DF2 1 of 2 starts of SiH3Cl* on the clean face didn't stay as they were. The lowest of those became SiH2Cl* + H*, 0.56 eV above the given state, which may be short-lived.", "On PET-MAD 25 of 40 starts of SiH3Cl* on the clean face broke up, so it may split as it lands. Its state is only the lowest that stayed whole."]}, "run_times": ["a search for a fragment's layers with the learned potential PET-MAD (84 atoms): 2,364 s on 16 vCPUs (AMD EPYC).", "anneals by molecular dynamics, and relaxations with a learned potential, and not DFT (77 atoms): 100 s on one shared H100.", "relaxations with a learned potential, and not DFT, 2 runs (77 to 82 atoms): 2 s each on one shared H100.", "rev-vdW-DF2 relaxation of a slab in our DFT code, 10 runs (77 to 82 atoms): 63 to 305 s each on 16 vCPUs (AMD EPYC, Intel Xeon).", "rev-vdW-DF2 single point on a slab in our DFT code, with a search for lower electronic states, 6 runs (77 to 82 atoms): 28 to 746 s each on 16 vCPUs (AMD EPYC, Intel Xeon).", "a search for a fragment's poses with the learned potential PET-MAD (69 atoms): 256 s on 16 vCPUs (AMD EPYC).", "a search for a fragment's poses among spectators with the learned potential PET-MAD (82 atoms): 922 s on 16 vCPUs (AMD EPYC).", "r²SCAN+rVV10 single point on a slab in our DFT code, with a search for lower electronic states, 3 runs (77 to 82 atoms): 163 to 197 s each on 16 vCPUs (AMD EPYC, Intel Xeon).", "optB88-vdW single point on a slab in our DFT code, with a search for lower electronic states, 3 runs (77 to 82 atoms): 30 to 47 s each on 16 vCPUs (AMD EPYC, Intel Xeon).", "RPBE single point on a slab in our DFT code, with a search for lower electronic states, 3 runs (77 to 82 atoms): 25 to 52 s each on 16 vCPUs (AMD EPYC, Intel Xeon).", "rev-vdW-DF2 force constants of an adsorbate by finite differences in our DFT code (82 atoms): 432 s on 16 vCPUs (Intel Xeon)."]}